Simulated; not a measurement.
{"material": "amorphous Sb₁₆Te₈₄", "nominal_atomic_percent": {"Sb": 16.0, "Te": 84.0}, "how_its_cells_were_made": "A learned potential (a NEP) cooled 6 melts of about 100 atoms (starting temperature 1200 K) at 0.7 to 2.1 K/ps, under 0.3 GPa, and another, PET-MAD, annealed them. VASP, in r²SCAN+rVV10 without spin, then relaxed each glass's atoms and volume at 0 K. The melts were cooled under a load, which was chosen to bring six trial glasses near their measured densities. So fast a quench leaves more disorder than a real glass has, and the composition may really crystallise or unmix.", "remarks": ["Some of these results are doubtful; see the notes after them."], "cells": 5, "density": {"method": "The volume that VASP's r²SCAN+rVV10 gave after the learned potential's quench.", "known_error": "It was about 4% under the measured density in 32 chalcogenide glasses and films.", "g_per_cm3": 5.83}, "thermal_conductivity": {"method": "Calculated by the harmonic theory of Allen and Feldman, in r²SCAN+rVV10 without spin, by our plane-wave PAW DFT code. That relaxed each cell's atoms again at its volume, to 0.003 eV/Å, and found its force constants by perturbation theory, at 300 eV and Γ. They were interpolated to 4×4×4 wavevectors. The long-ranged forces of the Born charges are left out in every cell, where the filled and empty levels at that k-point, which may be a defect's, lie within 0.5 eV, and the levels there are smeared by 0.05 eV. A mode's diffusivity sums its couplings to the others by the heat flux, and we gave that sum's delta function a Gaussian's standard deviation of 0.25 meV, which is four spacings of the lower half of the modes. The modes have Bose–Einstein statistics, and the structure is frozen at every temperature. Anharmonicity, the long free paths of sound waves, any electrons' heat and a film's interfaces are left out.", "known_error": "It usually reads low, and it failed its check on changes. For about 35 chalcogenide glasses and films at room temperature, it gave a median of about 0.75 of the measured value, and 0.6 to 1.15 for eight in ten. Most bulk selenides read about 0.7, as did Ge₂Sb₂Te₅, the best-measured film, while one laboratory's films and two Te-rich glasses mostly read high. It followed the changes among bulk Ge–Ga–Se glasses, but among like tellurides it did worse than assuming none. Other temperatures are unchecked, and many such glasses soften or crystallise below 600 K.", "numerical_tests": "In tests on about ten chalcogenide cells, another k-point moved the value at 300 K by up to 4%, and the recommended 500 eV by about 1% at most. Leaving out the Born charges' forces lowered it by 2 to 6%. VASP's force constants, with our own sum, gave 7% more in one cell. Twice the atoms moved GeSe₂'s by −1 ± 3%.", "cautions": ["Some of these results are doubtful; see the notes after them."], "at_300_k_w_per_m_k": 0.154, "its_standard_error_over_the_cells": 0.002, "by_cell_at_300_k_w_per_m_k": {"1": 0.156, "2": 0.146, "3": 0.157, "4": 0.16, "5": 0.153}, "thermal_diffusivity_at_300_k_mm2_per_s": 0.137, "by_temperature_w_per_m_k": {"100 K": 0.145, "150 K": 0.151, "200 K": 0.153, "250 K": 0.154, "300 K": 0.154, "400 K": 0.155, "500 K": 0.155, "600 K": 0.155}, "notes_on_the_results": {"cautions": ["In cells 3, 4 and 5, some interpolated modes away from Γ are imaginary, and are left out."]}}, "minimum_thermal_conductivity": {"method": "Cahill and Pohl's formula, for comparison, with the speeds of sound from Voigt's averages of VASP's r²SCAN+rVV10 elastic constants. For those a learned potential proposed how the ions follow a strain.", "known_error": "It reads high. For about 35 chalcogenides, the value at 300 K was a median 1.3 times the measured one, and 1.1 to 2.1 for eight in ten. Such cells' Young's moduli average about 14% under the measured ones, so the speeds are probably a little low.", "longitudinal_and_transverse_speeds_km_per_s": [2.24, 1.19], "at_300_k_w_per_m_k": 0.23, "at_high_temperature_w_per_m_k": 0.24}, "thermodynamics": {"method": "Our harmonic sums over the same r²SCAN+rVV10 modes of our DFT code, at constant volume.", "known_error": "They weren't checked against measurements. They leave out anharmonicity, expansion, the glass transition and the configurational entropy.", "heat_capacity_j_per_g_k": {"100 K": 0.17, "150 K": 0.184, "200 K": 0.189, "250 K": 0.192, "300 K": 0.193, "400 K": 0.195, "500 K": 0.195, "600 K": 0.196}, "vibrational_entropy_at_300_k_j_per_k_and_mole_of_atoms": 51.9, "zero_point_energy_mev_per_atom": 15.9}, "vibrations": {"method": "Our sums over the same harmonic r²SCAN+rVV10 modes and Allen–Feldman diffusivities of our DFT code, with the cells pooled. A participation ratio is 1 where all atoms share a mode's energy equally.", "known_error": "They weren't checked against measurements. In four cells of various glasses, VASP's wavenumbers agreed within about 5 cm⁻¹ (root mean square). So small a cell describes the lowest band poorly, and overstates a localised mode's participation ratio.", "columns": ["per cent of the modes", "their mean diffusivity in mm²/s", "per cent of the conductivity at 300 K", "their mean participation ratio at Γ"], "by_wavenumber_per_cm": {"0 to 20": [4.1, 0.484, 14.9, 0.44], "20 to 40": [14.4, 0.26, 27.8, 0.51], "40 to 60": [18.0, 0.183, 24.5, 0.51], "60 to 80": [16.1, 0.126, 14.9, 0.43], "80 to 100": [11.2, 0.078, 6.4, 0.28], "100 to 120": [9.1, 0.062, 4.1, 0.22], "120 to 140": [9.0, 0.053, 3.4, 0.23], "140 to 160": [11.1, 0.041, 3.2, 0.23], "160 to 180": [6.8, 0.018, 0.9, 0.12], "180 to 200": [0.2, 0.0, 0.0, 0.02]}}, "notes_on_the_results": {"remarks": ["2 of the 6 melts showed Bragg peaks at first, and ended amorphous only when cooled again, faster.", "1 of the 6 melts ended with crystallites or stacked layers, and is left out."]}, "run_times": ["r²SCAN+rVV10 relaxation, perturbation theory and Allen–Feldman sums in our DFT code, 5 runs (100 atoms): 3,204 to 4,267 s each on 16 vCPUs (AMD EPYC)."]}